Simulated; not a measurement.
{"formula": "Ca3RuO6", "space_group": "R-3", "property": "lattice thermal conductivity", "of": {"temperature_K": 300}, "method": {"name": "the phonons' Boltzmann equation with three-phonon, four-phonon and isotope scattering but none by electrons or spins, and wave-like tunnelling between branches, on forces from r²SCAN", "program": "The DFT code, phono3py 4.13 and FourPhonon 1.3, with our own scripts for the force constants", "known_error": "In our test on six metals, against the lattice's part in published calculations that have the electrons' scattering, three came within 15% and three were about 2 to 4 times too high, and four carbides and nitrides that we checked for their high values were 4 to 9 times too high."}, "notes": ["The crystal is taken as perfectly ordered, and any mixing of its elements on one kind of site, as in a solid solution, would usually lower the conductivity, and greatly if their masses differ widely.", "The conductivity is a mean over directions, for the perfect lattice as it is at 0 K, whether or not that survives to this temperature.", "The force constants were fitted to the forces in 70 randomly displaced supercells, without the long-range forces of Born charges, which need a gap.", "The forces are those of the ferromagnetic state that was calculated, at 0 K. Heat that the spins carry is left out, and so is their scattering of phonons. That scattering would lower the lattice's part, above all where the spins are disordered.", "In r²SCAN the crystal has no gap, or one of under 0.1 eV. Heat that electrons carry, which is most of a good metal's, is left out, and so is their scattering of phonons. In our test, InAs, InSb and black phosphorus, whose calculated gaps are under 0.1 eV, came within 13% of their measured conductivities. Cu, TiC and θ-TaN came within 15% of the lattice's part in published calculations that have that scattering, but W was 4 times as high. Al was about 2 to 3.5 times as high as published even without it. TiN, HfN, TaC and NbC, which were checked for their high values, were 4 to 9 times as high as published lattice parts.", "The strongest bonds set the cubic forces' share, which says little of a loosely held atom.", "The carriers' medians are weighted by the heat that each mode carries, and that of the free path needn't be the product of the other two. These medians follow whichever modes still carry the heat, so more scattering can raise them.", "Branches are counted from the lowest at each wavevector.", "The phonons' mesh has 375 wavevectors, and a listed mode's share of the heat is that of all its equivalent wavevectors together. The modes nearest Γ also stand for the longer waves that the mesh misses, so their shares, and those of the lowest frequencies, depend on the mesh.", "Tunnelling between branches is in the conductivity, and is left out of the shares of the heat and of the medians.", "The grains' walls are taken to scatter every phonon. The values by axis within one grain have the bulk crystal's tunnelling.", "An element's sites are numbered in the order in which the structure lists them.", "The heat capacity and the diffusivity too are the vibrations' alone.", "The supercells' electrons are smeared by 0.2 eV, which weakens any anomaly that comes from the Fermi surface.", "Wavevectors q are in the reciprocal axes of the conventional cell.", "The remaining notes are on the crystal's structure and ground state.", "Without a U, r²SCAN can turn an insulating oxide or halide with moments into a metal.", "r²SCAN can give a metal moments that are too large, or that the real one lacks, and can choose the wrong order."], "caution": "The crystal's structure or ground state is in some doubt; see the notes after the results.", "values": {"conductivity_W_per_m_K": 6.4, "conductivity_by_axis_W_per_m_K": {"a": 6.8, "b": 6.8, "c": 5.6}, "isotopically_pure_conductivity_W_per_m_K": 6.5, "conductivity_in_100_nm_grains_W_per_m_K": 4.1, "conductivity_by_axis_within_one_100_nm_grain_W_per_m_K": {"a": 4.3, "b": 4.3, "c": 3.5}, "frequency_below_which_heat_is_carried_in_100_nm_grains_cm-1": {"50%": 78, "90%": 197}, "percent_of_heat_by_the_lowest_three_branches_in_100_nm_grains": 71, "lattice_thermal_diffusivity_mm2_per_s": 2.7, "isochoric_heat_capacity_MJ_per_m3_K": 2.42, "heat_carriers": {"median_free_path_nm": 49, "median_speed_km_per_s": 3.2, "median_lifetime_ps": 13, "percent_of_heat_capacity_that_carries_half_the_heat": 0.57}, "frequency_below_which_heat_is_carried_cm-1": {"50%": 66, "90%": 151}, "percent_of_heat_by_frequency_cm-1": {"0 to 50": 30, "50 to 75": 33, "75 to 100": 15, "100 to 125": 8, "125 to 150": 3, "150 to 175": 2, "175 to 200": 2, "200 to 225": 2, "over 225": 4}, "percent_of_heat_by_branch": {"1": 25, "2": 29, "3": 28, "4": 3, "5": 2, "6": 2, "7 to 60": 11}, "modes_that_carry_the_most_heat": [{"branch": 3, "at": "q = (1/5, 0, 0)", "equivalent_wavevectors": 6, "frequency_cm-1": 57, "speed_km_per_s": 6.7, "lifetime_ps": 22, "percent_of_heat": 7.8}, {"branch": 2, "at": "q = (1/5, 0, 0)", "equivalent_wavevectors": 6, "frequency_cm-1": 33, "speed_km_per_s": 3.9, "lifetime_ps": 49, "percent_of_heat": 5.9}, {"branch": 3, "at": "q = (0, 1/5, 1/5)", "equivalent_wavevectors": 6, "frequency_cm-1": 69, "speed_km_per_s": 6.5, "lifetime_ps": 17, "percent_of_heat": 4.4}, {"branch": 1, "at": "q = (1/5, 0, 0)", "equivalent_wavevectors": 6, "frequency_cm-1": 26, "speed_km_per_s": 3.1, "lifetime_ps": 51, "percent_of_heat": 4.0}, {"branch": 3, "at": "q = (1/5, 0, 1/5)", "equivalent_wavevectors": 6, "frequency_cm-1": 69, "speed_km_per_s": 6.4, "lifetime_ps": 13, "percent_of_heat": 3.4}, {"branch": 2, "at": "q = (1/5, 0, 1/5)", "equivalent_wavevectors": 6, "frequency_cm-1": 37, "speed_km_per_s": 3.7, "lifetime_ps": 36, "percent_of_heat": 3.1}, {"branch": 1, "at": "q = (1/5, 0, 1/5)", "equivalent_wavevectors": 6, "frequency_cm-1": 33, "speed_km_per_s": 3.2, "lifetime_ps": 36, "percent_of_heat": 2.3}, {"branch": 3, "at": "q = (0, 0, 1/5)", "equivalent_wavevectors": 2, "frequency_cm-1": 38, "speed_km_per_s": 6.1, "lifetime_ps": 31, "percent_of_heat": 2.3}], "heat_capacity_weighted_anharmonic_linewidth_percent_of_frequency": 1.8, "cubic_forces_at_classical_thermal_displacements_percent_of_harmonic": 16, "four_phonon_percent_of_heat_carrying_phonons_scattering": 3, "tunnelling_percent_of_conductivity": 7}, "structure": {"cell": {"a": 9.33, "c": 10.862}, "sites": [["Ca", "18f", 0.0423, 0.2693, 0.2023], ["Ru", "3a", 0, 0, 0], ["Ru", "3b", 0, 0, 0.5], ["O", "18f", 0.0265, 0.1843, 0.4032], ["O", "18f", 0.027, 0.1791, 0.8964]], "relaxed_in": "r²SCAN", "starting_structure": "a calculated one from the Open Quantum Materials Database"}, "ground_state": {"method": "r²SCAN", "program": "dft", "energy_above_hull_meV_per_atom": 10, "magnetic_order": "ferromagnetic"}, "notes_on_the_results": {"notes": ["The conductivity would be 3% higher without four-phonon scattering, and unchanged in the relaxation-time approximation.", "Our own correction for the longest sound waves, which phono3py's mesh samples poorly, gives 16% of the conductivity.", "Tunnelling isn't calculated again for the mean values without four-phonon scattering, with one isotope of each element and in grains, but is held at 0.42 W/(m K).", "By the fitted force constants, the lowest optical mode at Γ is 117 cm⁻¹, with 45% of its kinetic energy on Ru (25% on Ru1 and 20% on Ru2), 31% on Ca and 23% on O (14% on O2); and the lowest mode of the waves that double the cell, at q = (1/2, 0, 1/2), is 75 cm⁻¹, with 40% of its kinetic energy on Ca, 34% on Ru (34% on Ru2) and 26% on O (22% on O1).", "A separate calculation of its harmonic spectrum, by frozen waves, found no imaginary mode at its own wavevectors.", "The remaining notes are on the crystal's structure and ground state.", "The Ru ions lie on a symmetry axis and, by a rough count from the net moment, may have their d level partly filled. Uniform strains that split it led to no clearly lower state, but no run started from a Jahn–Teller distortion that alternates from ion to ion. So r²SCAN could have missed a gap that needs such a distortion, or an order of the orbitals or charges.", "The ground state leaves out spin–orbit coupling, which is strong on Ru, and can change or remove the moments, and with them the order and any gap."]}, "run_times": {"this_property": ["Drawing of randomly displaced supercells: 3 s on 4 vCPUs (AMD EPYC).", "r²SCAN single point, 74 runs (spin-polarised): from 62 s (60 atoms, 24 k-points) to 6.0 min (100 atoms, 36 k-points) on 16 vCPUs, summing to 3.1 h.", "phono3py and FourPhonon, phonon Boltzmann transport with three-phonon scattering and randomly sampled four-phonon processes, after a fit of force constants to given forces (20 atoms, 375 three-phonon q-points): 4.5 min on 16 vCPUs (AMD EPYC).", "Together these used 50 vCPU-hours."]}}